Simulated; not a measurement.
{"formula": "Rh2S3", "space_group": "Pbcn", "property": "relaxed structure and ground state", "method": {"name": "PBEsol", "program": "dft", "in_general": "The crystal is relaxed with density functional theory in a plane-wave PAW code, using PBEsol, a GGA functional, with spin. DFT starts from a learned potential's guess (PET-MAD or PET-OMat) where that lies near the starting structure, and from the starting structure too where the guess goes far. A few collinear magnetic orders are tried wherever a moment survives, and the relaxation keeps the starting symmetry unless such an order lowers it. All this is at 0 K, for perfectly ordered crystals, without zero-point energy, spin–orbit coupling, a Hubbard U or long-range dispersion forces."}, "structure": {"cell": {"a": 8.416, "b": 5.961, "c": 6.096}, "sites": [["Rh", "8d", 0.1077, 0.2487, 0.032], ["S", "4c", 0, 0.5459, 0.25], ["S", "8d", 0.1514, 0.1095, 0.393]], "relaxed_in": "PBEsol", "starting_structure": "a measured one from the Crystallography Open Database", "before_relaxation": {"space_group": "Pbcn", "cell": {"a": 8.462, "b": 5.985, "c": 6.138}, "sites": [["Rh", "8d", 0.1065, 0.2483, 0.0338], ["S", "4c", 0, 0.5475, 0.25], ["S", "8d", 0.1518, 0.1094, 0.393]]}}, "values": {"volume_Å3_per_atom": 15.29, "density_g_per_cm3": 6.56, "formation_energy_eV_per_atom": -0.598, "band_gap_eV": 0.22, "least_direct_gap_eV": 0.22, "magnetic_order": "none"}, "measured": ["Measured at an unlisted temperature: a = 8.462 Å, b = 5.985 Å and c = 6.138 Å (Parthé et al., Acta Crystallographica, 1967; COD 9007492). The relaxed volume is 1.6% smaller. In the measured cell, the relaxed fractional coordinates put every atom within 0.02 Å of its measured place."], "notes_on_the_results": {"notes": ["Relaxed Rh₂S₃: space group Pbcn, 20 atoms in the primitive cell, 15.29 Å³ per atom, 6.56 g/cm³", "Neighbours: Rh has 6 S at 2.30 to 2.39 Å [RhS₆ octahedron, angles 79 to 109°]. S1 has 4 Rh (2 at 2.30 and 2 at 2.39 Å). S2 has 4 Rh (1 at 2.33, 1 at 2.35 and 2 at 2.38 Å). The shortest Rh–Rh distance is 3.22 Å.", "Formation energy: −0.598 eV per atom, from fcc Rh (space group Fm-3m) and orthorhombic S₈ (space group Fddd).", "Magnetism: no moments survive from a start with parallel spins.", "Band gap (PBEsol): 0.22 eV, direct, at Γ. The conduction bands are as low at a point near k = (0, 0.17, 0), to within 0.01 eV. Here k is in the reciprocal axes of the conventional cell."]}, "run_times": {"this_calculation": ["PBEsol single point, 5 runs (20 atoms): from 3 s (36 k-points, light settings) to 14 s (192 k-points) on 4 vCPUs (AMD EPYC), summing to 48 s.", "PBEsol relaxation (20 atoms, 72 k-points, 5 steps): 19 s on 16 vCPUs (Intel Xeon).", "PBEsol single point with band energies (20 atoms, 72 k-points, bands at 108 k-points): 8 s on 16 vCPUs (AMD EPYC).", "PBEsol single point with band energies (20 atoms, 72 k-points, bands at 11 k-points): 9 s on 4 vCPUs (AMD EPYC).", "Together these used 11 vCPU-minutes."]}}